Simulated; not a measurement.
{"formula": "Tm(SO4)(OH)", "space_group": "P2_1/c", "property": "refractive index and optical absorption", "method": {"name": "r²SCAN by independent particles, moved to HSE06's gap, without excitons, local fields, phonons or spin–orbit coupling", "program": "our DFT code", "known_error": "We have no test with 4f electrons held in the core, and in our tests on 54 other crystals with direct gaps over 1.2 eV, it missed the refractive index measured below the gap by 3% on average."}, "notes": ["The 4f electrons of Tm are held in the core, so every transition from or to them is missing, and the real crystal can absorb light below these onsets.", "The onsets share the error of HSE06's gap. In our tests on 19 crystals other than halides to which it gave over 6 eV, HSE06 missed the measured gap, mostly an edge of absorption, by 0.65 eV on average, and was usually too narrow.", "The remaining notes are on the crystal's structure and ground state.", "Tm is calculated as trivalent, with its 4f electrons held in the core, so their moment and levels are left out. Its PAW file is pslibrary's, regenerated with an added f projector that was set by agreement with VASP.", "Tm's empty 4f level may really lie below the conduction band, and narrow the gap.", "The gap in r²SCAN is usually too narrow, unless a real 4f level lies inside it."], "values": {"refractive_index_at_long_wavelengths": 1.7, "electronic_permittivity": 2.89, "refractive_index_at_589_nm": 1.71, "refractive_index_at_589_nm_by_polarisation": {"along b": 1.71, "at 61° from a": 1.71, "at 19° from c": 1.72}, "birefringence_at_long_wavelengths": 0.011, "birefringence_at_589_nm": 0.012, "abbe_number": 77, "onset_of_direct_absorption_at_1_per_μm_eV": 8.07, "onset_above_band_gap_eV": 0.29, "onset_of_direct_absorption_at_10_per_μm_eV": 8.3, "direct_absorption_at_589_nm_per_μm": 0, "efficiency_of_an_ideal_solar_cell_0.5_μm_thick_by_direct_absorption_percent": 0.0}, "structure": {"cell": {"a": 7.862, "b": 10.849, "c": 10.793, "beta": 132.26}, "sites": [["Tm", "4e", 0.214, 0.0624, 0.3725], ["Tm", "4e", 0.2781, 0.5731, 0.5905], ["H", "4e", 0.0411, 0.1186, 0.8775], ["H", "4e", 0.448, 0.5866, 0.1416], ["S", "4e", 0.1347, 0.1688, 0.6357], ["S", "4e", 0.4117, 0.6923, 0.3673], ["O", "4e", 0.0311, 0.5432, 0.6305], ["O", "4e", 0.0497, 0.593, 0.9007], ["O", "4e", 0.1003, 0.2009, 0.1602], ["O", "4e", 0.1231, 0.1696, 0.494], ["O", "4e", 0.2333, 0.6275, 0.354], ["O", "4e", 0.3166, 0.7421, 0.2041], ["O", "4e", 0.3579, 0.1214, 0.7849], ["O", "4e", 0.4037, 0.1054, 0.0741], ["O", "4e", 0.4858, 0.011, 0.358], ["O", "4e", 0.5004, 0.7053, 0.9858]], "relaxed_in": "r²SCAN", "starting_structure": "a measured one from the Crystallography Open Database"}, "ground_state": {"method": "r²SCAN", "program": "our DFT code", "energy_above_hull_meV_per_atom": 0, "magnetic_order_without_4f_moments": "none"}, "notes_on_the_results": {"notes": ["Every transition is moved up by 1.24 eV, which makes the least direct gap 7.78 eV, as in HSE06. That is also its band gap.", "The transition across r²SCAN's least direct gap, at Γ, is forbidden or nearly so: its Kane energy 2|p|²/m is under 0.01 eV. The first transition at that point whose mean Kane energy is 1 eV or more lies 0.79 eV higher.", "The polarisations' onsets lie close together: their spread, from where one reaches 1 per μm to where all do, is 0.07 eV.", "Up to 15 eV, the mean ε₂, smoothed by 0.1 eV, has a peak of 4.3 at 11.5 eV."]}, "run_times": {"this_property": ["Our DFT code, HSE06 single point with band energies (64 atoms, 8 k-points, bands at 6 k-points): 6.6 min on 32 vCPUs (AMD EPYC).", "Our DFT code, r²SCAN single point with independent-particle optics (64 atoms, 36 k-points, 413 bands, k·p interpolation between the k-points): 2.5 min on 16 vCPUs (AMD EPYC).", "Our DFT code, r²SCAN single point with independent-particle optics (64 atoms, 36 k-points, 1 k-point for the optics, 164 empty bands): 64 s on 16 vCPUs (AMD EPYC).", "Together these used 4.5 vCPU-hours."]}}